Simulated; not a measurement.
{"formula": "ZrGeTe4", "space_group": "Cmc2_1", "property": "point defect", "of": {"defect": "Te vacancy", "site": ["Te", "4a", 0, 0.4815, 0.4698]}, "method": {"name": "HSE06 supercell at one k-point, with the atoms held where r²SCAN+rVV10 left them after a search in PBEsol, and corrected for its size", "program": "VASP 6.6.1, with our DFT code for the band gap and the permittivities, and pydefect 0.10.1 for the correction", "known_error": "Seven anion vacancies' levels were 0.5 eV from measured ones on average."}, "caution": "Some of these results are doubtful; see the notes after them.", "values": {"host_band_gap_eV": 0.75, "stable_charges": [0], "further_charges_may_be_stable": true, "transition_levels": []}, "structure": {"cell": {"a": 4.007, "b": 16.194, "c": 11.078}, "sites": [["Zr", "4a", 0, 0.1529, 0], ["Ge", "4a", 0, 0.2716, 0.1911], ["Te", "4a", 0, 0.1208, 0.7264], ["Te", "4a", 0, 0.2217, 0.4233], ["Te", "4a", 0, 0.3994, 0.6859], ["Te", "4a", 0, 0.4815, 0.4698]], "relaxed_in": "r²SCAN+rVV10", "starting_structure": "a measured one from the Crystallography Open Database"}, "ground_state": {"method": "r²SCAN+rVV10", "program": "our DFT code", "energy_above_hull_meV_per_atom": 0, "magnetic_order": "none"}, "notes_on_the_results": {"notes": ["Charges from +4 to 0 were calculated, in a supercell of 48 atoms whose images lie 10.1 Å apart. There, at one mean-value k-point, away from Γ, VASP relaxed ten defect structures with PBEsol, and then, with r²SCAN+rVV10, the best at each charge that the defect held. A relaxation stops, often at its first step in the second functional, once it is predicted to gain under 4 meV more in the first or 8 meV in the second, and that gain is counted. One that runs out of steps may have up to 50 meV left. The size correction (after Kumagai and Oba) uses a static permittivity of 11 to 21 by axis. Of three sites it is on the one that is lowest at a charge of +2, by 0.83 and 0.96 eV in PBEsol. Its other charges were started only there, and on another site its levels may differ. Of the four sites that Te has, only three were calculated.", "VASP then ran HSE06 on one of the defect's structures and on the perfect cell, with the atoms held. Those are the states that were stable in r²SCAN or might become so, and the hybrid hasn't tested any other charge. The valence-band top is the perfect cell's highest level, moved by r²SCAN's step from its k-point to the true top, and the gap of 0.7 eV is HSE06's by our DFT code. These values leave out spin–orbit coupling, which narrows the ground state's gap by 0.09 eV.", "The defect is neutral at every Fermi level, with no level found in the gap. No positive state was found to be stable in the gap. No negative state was found to be stable in the gap.", "Counting from the valence-band top, the study from r²SCAN+rVV10's energies, in the same gap, has no level in the gap.", "At a charge of 0, its nearest Te (at first 2.74 Å away) moves about 0.5 Å inwards, and its 2 nearest Zr (at first 2.98 Å away) move about 0.1 Å outwards.", "No run was made at a negative charge, since the search stops where PBEsol shows no level of the defect's own for more electrons, so such a state isn't ruled out.", "The remaining notes are on the crystal's structure and ground state.", "In r²SCAN+rVV10, a gap as narrow as this crystal's is often half the real one, or less."]}, "run_times": {"this_property": ["Our DFT code, r²SCAN single point, 2 runs (12 atoms): 9 s (24 k-points) and 18 s (120 k-points) on 4 vCPUs (AMD EPYC).", "Our DFT code, r²SCAN single point with band energies (12 atoms, 81 k-points, bands at 100 k-points): 24 s on 16 vCPUs (AMD EPYC).", "Our DFT code, r²SCAN single point with band energies (12 atoms, 81 k-points, bands at 18 k-points): 30 s on 4 vCPUs (AMD EPYC).", "Our DFT code, HSE06 single point with band energies (12 atoms, 81 k-points, bands at 4 k-points): 2.9 min on 32 vCPUs (AMD EPYC).", "Our DFT code, r²SCAN single point with band energies (12 atoms, 81 k-points, bands at 4 k-points): 23 s on 4 vCPUs (AMD EPYC).", "Our DFT code, r²SCAN DFPT Γ-point phonons, permittivity and Born charges with their ground state (12 atoms, 120 k-points, further k-points of its own for the field's response): 3.2 min on 16 vCPUs (AMD EPYC).", "pydefect, finite-size charge corrections, 8 runs: 2 to 3 s each on 4 vCPUs (AMD EPYC), summing to 17 s.", "Its runs, timed or not, include those on the perfect crystal, and the semilocal search for the defect's structures."]}}